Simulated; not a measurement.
{"formula": "SrLaScO4", "space_group": "Cmc2_1", "property": "Seebeck coefficient against doping and temperature", "of": {"carriers": "electrons"}, "method": {"name": "Boltzmann equation at a constant relaxation time, on r²SCAN's bands with spin–orbit coupling", "program": "The DFT code and BoltzTraP2 26.3.1", "known_error": "In our only tests with gaps over 1 eV in r²SCAN, on three oxides and TiCoSb, whose gaps reach 2.2 eV, it fell short of all 14 measured coefficients, typically by a third."}, "notes": ["BoltzTraP2 interpolated the bands from 136 k-points that symmetry leaves distinct, and misses further points near the edges by about 1 meV.", "Each mass is that of one parabolic band with as many electrons and the same conductivity or Seebeck coefficient.", "The values without an axis are for grains of all orientations side by side.", "While one sign of carrier conducts, the coefficient depends on how the relaxation time changes with energy, and not on its length. The second set of values has scattering in proportion to the density of states, which in doped crystals missed measurements by more, nearly always falling short, and sometimes had the wrong sign.", "The highest power factor is sought among the dopings of 10¹⁷ to 10²¹ per cm³ that give the coefficient the carriers' own sign, and leave the Fermi level within 0.5 eV of the gap.", "Doping only moves the Fermi level in the static crystal's bands, which is crude at 10²¹ per cm³. Phonon drag and polarons are left out, and whether the crystal can be so doped or so heated isn't calculated.", "The remaining notes are on the crystal's structure and ground state.", "The gap in r²SCAN is typically 20 to 30% too narrow, by our tests."], "values": {"net_doping_per_cm3": [1e+18, 1e+19, 1e+20, 1e+21], "seebeck_coefficient_microvolt_per_K": {"300 K": [-529, -334, -160, -35], "600 K": [-628, -430, -238, -82], "900 K": [-688, -490, -295, -126]}, "seebeck_coefficient_with_scattering_by_density_of_states_microvolt_per_K": {"300 K": [-456, -262, -103, 7], "600 K": [-564, -367, -182, -17], "900 K": [-623, -425, -231, -52]}, "seebeck_coefficient_by_axis_microvolt_per_K": {"a": {"300 K": [-538, -343, -168, -30], "600 K": [-631, -434, -240, -74], "900 K": [-685, -487, -291, -115]}, "b": {"300 K": [-482, -286, -106, -87], "600 K": [-597, -401, -220, -173], "900 K": [-722, -526, -340, -215]}, "c": {"300 K": [-529, -334, -160, -35], "600 K": [-628, -430, -238, -81], "900 K": [-687, -489, -294, -124]}}, "conductivity_over_relaxation_time_1e18_per_ohm_m_s": {"300 K": [0.028, 0.28, 2.7, 21], "600 K": [0.025, 0.25, 2.4, 18], "900 K": [0.02, 0.2, 1.9, 14]}, "conductivity_over_relaxation_time_by_axis_1e18_per_ohm_m_s": {"a": {"300 K": [0.033, 0.33, 3.3, 27], "600 K": [0.031, 0.31, 3.0, 22], "900 K": [0.024, 0.24, 2.3, 17]}, "b": {"300 K": [0.0065, 0.063, 0.47, 2.1], "600 K": [0.004, 0.039, 0.34, 2.6], "900 K": [0.0031, 0.031, 0.3, 2.7]}, "c": {"300 K": [0.046, 0.46, 4.4, 35], "600 K": [0.041, 0.41, 4.0, 30], "900 K": [0.032, 0.32, 3.1, 23]}}, "fermi_level_above_the_conduction_band_bottom_eV": {"300 K": [-0.09, -0.03, 0.05, 0.24], "600 K": [-0.25, -0.12, 0.01, 0.21], "900 K": [-0.43, -0.25, -0.07, 0.16]}, "conductivity_mass_in_electron_masses": {"300 K": [0.99, 1.0, 1.0, 1.3], "600 K": [1.1, 1.1, 1.2, 1.5], "900 K": [1.4, 1.4, 1.5, 2.0]}, "seebeck_mass_in_electron_masses": {"300 K": [1.3, 1.3, 1.4, 1.2], "600 K": [1.4, 1.4, 1.4, 1.4], "900 K": [1.5, 1.5, 1.5, 1.6]}, "highest_power_factor_over_relaxation_time_1e10_W_per_m_K2_s": {"300 K": 7.3, "600 K": 16, "900 K": 24}, "doping_at_that_power_factor_per_cm3": {"300 K": 2e+20, "600 K": 3e+20, "900 K": 5e+20}, "seebeck_coefficient_at_that_power_factor_microvolt_per_K": {"300 K": -126, "600 K": -159, "900 K": -168}, "gap_of_these_bands_eV": 4.23}, "structure": {"cell": {"a": 5.686, "b": 12.434, "c": 5.841}, "sites": [["Sr", "4a", 0, 0.1052, 0], ["La", "4a", 0, 0.3916, 0.0285], ["Sc", "4a", 0, 0.2463, 0.5162], ["O", "4a", 0, 0.0832, 0.5735], ["O", "4a", 0, 0.4274, 0.4333], ["O", "8b", 0.2462, 0.2704, 0.7685]], "relaxed_in": "r²SCAN", "starting_structure": "a calculated one from the Materials Project"}, "ground_state": {"method": "r²SCAN", "program": "dft", "energy_above_hull_meV_per_atom": 33, "magnetic_order": "none"}, "notes_on_the_results": {"notes": ["The bands have a gap of 4.23 eV, against a gap of 4.23 eV without spin–orbit coupling. r²SCAN puts empty f bands too low and filled ones too high, so these results would be unreliable if the narrow f bands of La lay near a band edge, which this calculation doesn't tell.", "Within 0.3 eV of their bottom, the conduction bands have minima at the zone-boundary point k = (0, 1, 0) (one valley), at a point near k = (0, 0.58, 0) (2 valleys, in one spin–orbit branch, 0.27 eV higher) and at the zone-boundary point k = (0, 1, 0) (one valley, in one spin–orbit branch, 0.29 eV higher). Here k is in the reciprocal axes of the conventional cell. Valleys with a barrier of under 15 meV between them count as one. Where the coupling parts the spins, a valley that is named for a point may lie beside it."]}, "run_times": {"this_property": ["r²SCAN+SOC single point with band energies, 3 runs (14 atoms, 48 k-points): from 16 s (bands at 43 k-points) to 39 s (bands at 42 k-points) on 16 vCPUs, summing to 76 s.", "BoltzTraP2, band interpolation and Boltzmann transport (14 atoms, 50 bands, 136 irreducible k-points): 15 s on 4 vCPUs (Intel Xeon).", "BoltzTraP2, band interpolation and search for valleys (14 atoms, 50 bands, 136 irreducible k-points): 3 s on 4 vCPUs (Intel Xeon).", "Together these used 21 vCPU-minutes."]}}